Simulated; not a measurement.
{"series": "The resistivity of F in place of an atom in conductors for wiring (those whose own defects typically add over 60 µΩ·cm per at.%)", "what_changes": "the conductor, and the site in a compound", "about": "These values are gathered from the members' own records, and the series may have further members that aren't given here. A pair of members is compared in the methods that have both. The methods disagree on it if two put it in opposite orders, each by more than any stated margin, and it's otherwise too close to tell if one is within that margin. Signs are counted likewise. A percentage is null where the mean size is within the margin. Agreement between methods doesn't show that they're right.", "quantities": [{"quantity": "the added resistivity in the dilute limit, in µΩ·cm per at.%, as a mean over directions", "methods_and_checks": ["The cold residual resistivity of a lone relaxed defect, by plane-wave PAW DFT, with no spin–orbit coupling. This method passed its lab check on elemental metals. The main method differed from the measured residual resistivities of 67 solutes and vacancies, in 12 elemental metals, by 30% on average, where our limit for passing is 35%. The 6 vacancies were off by a factor of 1.6 on average (5 too high), and the 12 solutes in cobalt by a factor of 1.6 on average (11 too low). The worst was a magnetic solute, too low by a factor of 4.9 in r²SCAN, but within a quarter in three other functionals. The main method differed from 6 less certain values, among them Ru's only two, by a factor of 2.3 on average. We found no measurement for Rh, Ir or a compound."], "members": [{"member": "CoSi: F bound to a vacancy on the Co site", "note": "Its final runs have a smearing of 0.03 eV, in place of our usual 0.1, unless this note says otherwise. Defects add very much in this crystal, as they do in semimetals. The value is only the slope at vanishing concentration, with the pure, cold crystal's Fermi level. A whole at.% would shift and blur the bands, and may add far less, as it may at room temperature. The small cell's value is 16% higher, so the large one's may not have converged. In r²SCAN and LAK the program warns that the defect's disturbance fills the supercell.", "r²SCAN": 899.0, "PBEsol": 784.0, "RPBE": 766.0, "LAK": 1030.0}, {"member": "CoSi: F on the Si site", "r²SCAN": 1940.0, "PBEsol": 578.0, "RPBE": 869.0}, {"member": "MoSi2: F bound to a vacancy on the Mo site", "note": "Defects add very much in this crystal, as they do in semimetals. The value is only the slope at vanishing concentration, with the pure, cold crystal's Fermi level. A whole at.% would shift and blur the bands, and may add far less, as it may at room temperature.", "r²SCAN": 79.1, "PBEsol": 84.4, "RPBE": 83.6, "LAK": 73.8}, {"member": "MoSi2: F on the Si site", "note": "Defects add very much in this crystal, as they do in semimetals. The value is only the slope at vanishing concentration, with the pure, cold crystal's Fermi level. A whole at.% would shift and blur the bands, and may add far less, as it may at room temperature. The small cell's value is 40% higher, so the large one's may not have converged. In r²SCAN, PBEsol, RPBE and LAK the program warns that the defect's disturbance fills the supercell.", "r²SCAN": 265.0, "PBEsol": 205.0, "RPBE": 225.0, "LAK": 357.0}, {"member": "Al3Nb: F bound to a vacancy on the Al site 2b", "note": "Its final runs have a smearing of 0.03 eV, in place of our usual 0.1, unless this note says otherwise. Defects add very much in this crystal, as they do in semimetals. The value is only the slope at vanishing concentration, with the pure, cold crystal's Fermi level. A whole at.% would shift and blur the bands, and may add far less, as it may at room temperature.", "r²SCAN": 255.0, "PBEsol": 216.0, "RPBE": 205.0, "LAK": 271.0}, {"member": "Al3Nb: F bound to a vacancy on the Al site 4d", "note": "Its final runs have a smearing of 0.03 eV, in place of our usual 0.1, unless this note says otherwise. Defects add very much in this crystal, as they do in semimetals. The value is only the slope at vanishing concentration, with the pure, cold crystal's Fermi level. A whole at.% would shift and blur the bands, and may add far less, as it may at room temperature.", "r²SCAN": 285.0, "PBEsol": 245.0, "RPBE": 229.0, "LAK": 293.0}, {"member": "Al3Nb: F bound to a vacancy on the Nb site", "note": "Its final runs have a smearing of 0.03 eV, in place of our usual 0.1, unless this note says otherwise. Defects add very much in this crystal, as they do in semimetals. The value is only the slope at vanishing concentration, with the pure, cold crystal's Fermi level. A whole at.% would shift and blur the bands, and may add far less, as it may at room temperature. The small cell's value is 17% higher, so the large one's may not have converged. Its r²SCAN energy of formation is about 0.3 eV lower than in the small cell, and so may not have converged.", "r²SCAN": 109.0, "PBEsol": 103.0, "RPBE": 110.0, "LAK": 126.0}, {"member": "TiSi: F bound to a vacancy on the Si site", "note": "Defects add very much in this crystal, as they do in semimetals. The value is only the slope at vanishing concentration, with the pure, cold crystal's Fermi level. A whole at.% would shift and blur the bands, and may add far less, as it may at room temperature.", "r²SCAN": 91.3, "PBEsol": 85.9, "RPBE": 89.3, "LAK": 93.8}, {"member": "TiSi: F bound to a vacancy on the Ti site", "note": "Defects add very much in this crystal, as they do in semimetals. The value is only the slope at vanishing concentration, with the pure, cold crystal's Fermi level. A whole at.% would shift and blur the bands, and may add far less, as it may at room temperature. Another form lies within 0.04 eV, and may be the real one.", "r²SCAN": 97.0, "PBEsol": 94.4, "RPBE": 97.9, "LAK": 101.0}, {"member": "VSi2: F bound to a vacancy on the V site", "note": "Defects add very much in this crystal, as they do in semimetals. The value is only the slope at vanishing concentration, with the pure, cold crystal's Fermi level. A whole at.% would shift and blur the bands, and may add far less, as it may at room temperature. Another form lies within 0.04 eV, and may be the real one.", "r²SCAN": 78.7, "PBEsol": 72.1, "RPBE": 75.1, "LAK": 83.3}, {"member": "VSi2: F on the Si site", "note": "Defects add very much in this crystal, as they do in semimetals. The value is only the slope at vanishing concentration, with the pure, cold crystal's Fermi level. A whole at.% would shift and blur the bands, and may add far less, as it may at room temperature. Another form lies within 0.04 eV, and may be the real one.", "r²SCAN": 66.1, "PBEsol": 59.9, "RPBE": 62.2, "LAK": 71.0}, {"member": "WSi2: F bound to a vacancy on the W site", "note": "Defects add very much in this crystal, as they do in semimetals. The value is only the slope at vanishing concentration, with the pure, cold crystal's Fermi level. A whole at.% would shift and blur the bands, and may add far less, as it may at room temperature. Spin–orbit coupling, which these values lack, raises the small cell's by 18%.", "r²SCAN": 63.2, "PBEsol": 65.8, "RPBE": 65.0, "LAK": 61.1}, {"member": "WSi2: F on the Si site", "note": "Defects add very much in this crystal, as they do in semimetals. The value is only the slope at vanishing concentration, with the pure, cold crystal's Fermi level. A whole at.% would shift and blur the bands, and may add far less, as it may at room temperature. The small cell's value is 44% higher, so the large one's may not have converged. In r²SCAN, PBEsol, RPBE and LAK the program warns that the defect's disturbance fills the supercell.", "r²SCAN": 167.0, "PBEsol": 142.0, "RPBE": 149.0, "LAK": 185.0}], "agreement": {"margin": 0.1, "PBEsol against r²SCAN": {"on_each_member's_sign": {"agree": 13, "disagree": 0}, "on_each_pair's_order": {"agree": 75, "disagree": 3}, "mean_difference": -128.0, "mean_absolute_difference_as_percent_of_the_mean_size": 38.1, "mean_absolute_difference_in_changes_between_members_as_percent_of_their_mean_size": 53.5}, "RPBE against r²SCAN": {"on_each_member's_sign": {"agree": 13, "disagree": 0}, "on_each_pair's_order": {"agree": 77, "disagree": 1}, "mean_difference": -105.0, "mean_absolute_difference_as_percent_of_the_mean_size": 31.5, "mean_absolute_difference_in_changes_between_members_as_percent_of_their_mean_size": 44.2}, "LAK against r²SCAN": {"on_each_member's_sign": {"agree": 12, "disagree": 0}, "on_each_pair's_order": {"agree": 64, "disagree": 2}, "mean_difference": 24.2, "mean_absolute_difference_as_percent_of_the_mean_size": 12.4, "mean_absolute_difference_in_changes_between_members_as_percent_of_their_mean_size": 18.8}}}]}